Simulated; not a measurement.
{"property": "capture of carriers at a defect's level", "host": "β-Ga₂O₃", "formula": "Ga2O3", "space_group": "C2/m", "defect": "C on a site of O next to Ge on a site of Ga", "symbol": "C_O–Ge_Ga", "level": "(+1/0)", "lies_on": "site 1 of Ga's 2 kinds (4 O at a mean 1.84 Å in the crystal) and site 3 of O's 3 kinds (3 Ga at a mean 1.87 Å in the crystal)", "series": ["Capture at the levels of C_O–Ge_Ga in β-Ga₂O₃", "Capture at the (+1/0) level of C_O in β-Ga₂O₃, alone and with a neighbouring defect", "Capture at the (+1/0) level of Ge_Ga in β-Ga₂O₃, alone and with a neighbouring defect"], "method": "Every value is calculated by DFT, and not measured, in our plane-wave PAW DFT code. Each is under its method's name: the screened hybrid HSE06; DD-r²SCAN, which is r²SCAN with a share of 1/ε∞ = 0.265 of unscreened exact exchange; the middle-range hybrid HISS; or plain r²SCAN, whose gap is too narrow. The cell has 170 sites, on r²SCAN's lattice, with one mean-value k-point and smooth cutoffs centred on 510 eV (HSE06 and HISS) and 540 eV (DD-r²SCAN and r²SCAN). Each charge's start came from a search of many sites, shapes and spins in r²SCAN and HSE06, on an earlier build. HSE06 relaxed those starts. To find two states that a downhill path joins, one charge's structure is then given the other charge and relaxed. Each method relaxed both states at those spins, and followed each along the line through the minima, with closed shells kept unpolarised. Lower electronic states were searched for at both minima's structures, and not at the other points. The points take a looser SCF tolerance than the default, which moved a test's energy by under 0.2 meV. Where the carrier leaves its orbital on the defect, the difference of the two curves is extended as a straight line. Levels have Kumagai and Oba's correction (Phys. Rev. B 89, 195205), and count from that method's own band edges. The ions beyond the cell are added, as a second vibration that a point charge displaces, to the relaxation energies, Huang–Rhys factors, light, barriers and cross-sections. Cross-sections follow Alkauskas, Yan and Van de Walle (Phys. Rev. B 90, 075202), on each method's anharmonic curves. All take HSE06's electron–phonon coupling with the bands within 26 meV of the edge, uncorrected for the cell's charge, and a point charge's Sommerfeld factor at HSE06's harmonic mean mass. That analysis is by our own code. There is no spin–orbit coupling, dispersion term, vibrational entropy or narrowing of the gap by vibrations.", "lab_check": {"result": "This kind missed most of the marks that were set before it was compared with measurements. Only its levels passed. The figures are HSE06's, mostly for Si, Ge and GaN, and no gate oxide or silicon nitride was checked.", "levels": "Passed in HSE06 and DD-r²SCAN, and missed in the other two. 55 of 57 were found, and missed by 0.13 eV on average (10% of the gap), and by up to 0.67. DD-r²SCAN's missed by 0.13, HISS's by 0.18 and r²SCAN's by 0.28. Differences within a host missed by 0.14 eV, which is 90% of their mean size, though those over 0.2 eV had the right sign in 93% of pairs. The only three in oxides (Ga₂O₃ and ZnO) were all about 0.4 eV too shallow (34 to 71% of their depth). HSE06's gaps of GaN and AlN are 8% too narrow, and the other hybrids' 5 to 16% too wide. Oxides' gaps may be further off.", "relaxation_energies": "Missed. 20 were too large by 0.17 eV on average (53% of the measured mean), as an offset and not a factor, and the other hybrids' were larger still. In GaN about 0.07 eV of that comes from how the measured ones are defined. Changes within a host were good to 28%, and those over 0.1 eV had the right sign in 96% of pairs. Ten phonon energies were 37% too low, largely as they leave out the ions beyond the cell.", "light": "Missed. All 16 energies were too low, by 0.45 eV on average (17%; DD-r²SCAN's missed by 12% and HISS's by 11%) and by up to 1.3 in ZnO, though changes over 0.2 eV within a host all had the right sign. Ten widths in GaN were within 11% on average, but their order was unreliable.", "cross_sections": "Missed badly. 30 of 44 got a value. The 16 that release under three times their relaxation energy were off by a median factor of 10, and by up to 10⁵. The other 14 were off by a median factor of about 6,000, and by up to 10¹⁰ or more, nearly all too low, as were all 7 at attractive centres.", "barriers": "Missed. The cross-sections' own had a value for only 11, which missed by 0.02 eV on average, or as much as their size. Of the 16 classical barriers on the curves, 8 were under 0.1 eV, and the rest were 0.12 to 2.3 eV. So a high barrier or a small cross-section here doesn't show that the real capture is slow."}, "known_error": "A random sample, of 69 levels of 25 defects, was repeated in HSE06 in a cell about twice as large, at one k-point. In gaps over 2 eV the levels moved by 0.3% of the gap on average, the relaxation energies by 1.5% of their mean and the barriers by 5% of theirs. In narrower gaps those were 1.3%, 7% and 27%, the last mostly in a few cases. Cross-sections typically moved under twofold, but at worst by over 10⁵ (in Ge). By the later, fuller set of those repeats, about one in nine distances between the minima, and one in seven Huang–Rhys factors, moved by 10% or more. Searching 26 crossings in all coordinates changed their barriers by about 20% of their mean, and lowered 5 by over 0.1 eV. In a small cell, VASP's HSE06 repeated 172 sums of the two relaxation energies to 0.3% of their mean in the wider gaps, and to 0.5% in the narrower. In one more it ended in another electronic state, and was 55% higher. A barrier that rests on an extended curve is rough. Searching 61 defects again, with three times the random moves, found a lower state at 7 of their 183 stable charges (4%).", "definitions": "Q is the mass-weighted distance along the straight line from the higher charge's minimum (x = 0) to the lower's (x = 1). A charge's relaxation energy is its energy at the other's structure above its own minimum. Its phonon energy is from the cell's curvature along Q about that minimum, and its Huang–Rhys factor counts the phonons in its relaxation. A barrier on the curves is the least classical energy at which the two states meet, with the carrier at its band's edge. Tunnelling or a crossing off the line can make a real activation energy far lower, and a repulsive centre's field adds to it. Marcus's is (released − λ)²/4λ, for the mean relaxation energy λ, where the two are within twofold. A capture is inverted if it releases more than the final charge's relaxation energy. Light's energies are vertical ones, between the level and that band's edge. They're given where they lie in the gap and both charges keep the carrier on the defect, and don't show that it glows. A width is at half height, for a Gaussian. It takes one vibration along the line for all those in the cell, and so is narrower than they would give wherever soft and stiff ones both take part. A cross-section is for direct capture by many phonons alone, into one final structure, and is the coefficient over √(3kT/m), with the density-of-states mass. It leaves out capture through excited or hydrogen-like states, other vibrations, Auger capture and light, so a real one can be far larger. The carrier is taken to be in its band, though many oxides trap holes by themselves. A host's atom between the sites, with an empty site beside it, has sometimes just swung aside by about 1 Å, with its bonds whole. A small v is a vacancy.", "notes_with_values_in_HSE06_unless_they_name_another_method": ["In this host HSE06 traps a hole with no defect, about 0.24 eV from its band's edge. So a defect binds one only by as much as its level is deeper than that.", "Some of these results are doubtful; see the notes after them."], "band_gap_eV": {"HSE06": 4.21, "DD-r²SCAN": 5.54, "HISS": 5.39, "r²SCAN": 3.02}, "level_above_valence_band_eV": {"HSE06": 3.07, "DD-r²SCAN": 3.53, "HISS": 3.62, "r²SCAN": 1.98}, "distance_between_the_minima_u½Å": {"HSE06": 4.12, "DD-r²SCAN": 4.09, "HISS": 4.18, "r²SCAN": 3.98}, "longest_move_of_an_atom_Å": {"HSE06": 0.63, "DD-r²SCAN": 0.62, "HISS": 0.63, "r²SCAN": 0.61}, "part_of_each_relaxation_energy_from_ions_beyond_the_cell_eV": 0.3, "states": [{"charge": 1, "net_spin_μB": 0, "structure_in_HSE06": "One C lies 0.60 Å from a 3-fold site of O, with 1 O at 1.55 Å, 1 Ge at 1.91 Å and 2 Ga at 1.97 to 2.01 Å. One Ge lies on a 4-fold site of Ga, with 3 O at 1.78 to 1.81 Å and 1 C at 1.91 Å. Those two atoms are 1.91 Å apart.", "relaxation_energy_eV": {"HSE06": 1.91, "DD-r²SCAN": 1.84, "HISS": 1.98, "r²SCAN": 1.56}, "phonon_energy_meV": {"HSE06": 77, "DD-r²SCAN": 73, "HISS": 78, "r²SCAN": 68}, "Huang_Rhys_factor": {"HSE06": 25.0, "DD-r²SCAN": 25.0, "HISS": 25.0, "r²SCAN": 22.0}}, {"charge": 0, "net_spin_μB": 1, "structure_in_HSE06": "One C lies on a 3-fold site of O, with 1 Ge at 1.83 Å and 2 Ga at 1.89 to 1.93 Å. One Ge lies on a 4-fold site of Ga, with 3 O at 1.79 to 1.81 Å and 1 C at 1.83 Å. Those two atoms are 1.83 Å apart.", "relaxation_is_a_rough_one_from_an_extended_curve_in": "HSE06, DD-r²SCAN, HISS and r²SCAN", "relaxation_energy_eV": {"HSE06": 3.09, "DD-r²SCAN": 3.53, "HISS": 3.72, "r²SCAN": 2.71}, "phonon_energy_meV": {"HSE06": 35, "DD-r²SCAN": 37, "HISS": 37, "r²SCAN": 35}, "Huang_Rhys_factor": {"HSE06": 83.0, "DD-r²SCAN": 91.0, "HISS": 95.0, "r²SCAN": 73.0}}], "electron_capture": {"reaction": "C_O–Ge_Ga(+1) + e⁻ → C_O–Ge_Ga(0)", "centre": "attractive", "energy_released_eV": {"HSE06": 1.14, "DD-r²SCAN": 2.01, "HISS": 1.77, "r²SCAN": 1.05}, "barrier_rests_on_an_extended_curve_in": "HSE06, DD-r²SCAN, HISS and r²SCAN", "barrier_on_the_curves_eV": {"DD-r²SCAN": "0.1 to 0.2, by where the extension begins"}, "Marcus's_barrier_eV": {"HSE06": 0.18, "DD-r²SCAN": 0.04, "HISS": 0.1, "r²SCAN": 0.14}, "absorbed_light_that_frees_the_carrier_eV": {"HSE06": 3.05, "DD-r²SCAN": 3.86, "HISS": 3.75, "r²SCAN": 2.61}, "doubts_on_the_cross_section": "The coupling along the line is very weak, as it is where symmetry forbids it, so other vibrations, or a band just past the edge, may carry the capture. An attractive centre often captures much faster through its hydrogen-like states.", "direct_multiphonon_cross_section_at_300_K_cm²": {"HSE06": 6.5e-23, "HISS": 1.8e-21, "r²SCAN": 1.3e-21}, "its_range_among_the_hybrids_in_decades": 1.4, "in_HSE06": {"coupling_eV_per_u½Å": 0.003, "coupling_taken_at": "C_O–Ge_Ga(0)", "Sommerfeld_factor_at_300_K": 7.7, "coefficient_at_300_K_cm³_per_s": 1.5e-15, "cross_section_cm²": {"150 K": "under 1e-24", "450 K": 4.5e-21}, "its_activation_energy_near_300_K_eV": 0.31}}, "hole_capture": {"reaction": "C_O–Ge_Ga(0) + h⁺ → C_O–Ge_Ga(+1)", "centre": "neutral", "energy_released_eV": {"HSE06": 3.07, "DD-r²SCAN": 3.53, "HISS": 3.62, "r²SCAN": 1.98}, "barrier_on_the_curves_eV": {"HSE06": "not found, as the level stops moving", "DD-r²SCAN": "not found, as the level stops moving", "HISS": "not found, as the level stops moving"}, "Marcus's_barrier_eV": {"HSE06": 0.03, "DD-r²SCAN": 0.07, "HISS": 0.05, "r²SCAN": 0.0}, "emitted_light_eV": {"HSE06": 1.16, "DD-r²SCAN": 1.69, "HISS": 1.64, "r²SCAN": 0.41}, "its_width_at_0_K_eV": {"HSE06": 0.42}, "doubts_on_the_cross_section": "In r²SCAN the curves cross close to the minimum at which the coupling was taken, where a coupling that is linear in the move vanishes, so the cross-section may be off tenfold or more, mostly by being too small.", "direct_multiphonon_cross_section_at_300_K_cm²": {"r²SCAN": 1e-17}, "in_HSE06": {"coupling_eV_per_u½Å": 0.01, "coupling_taken_at": "C_O–Ge_Ga(0)", "Sommerfeld_factor_at_300_K": 1.0}}, "agreement_between_methods": {"the_level_lies": {"in the gap's upper half": "HSE06, DD-r²SCAN, HISS and r²SCAN"}, "the_electron's_capture_is": {"not inverted": "HSE06, DD-r²SCAN, HISS and r²SCAN"}, "the_hole's_capture_is": {"inverted": "HSE06, DD-r²SCAN, HISS and r²SCAN"}, "range_of_λ_among_the_hybrids_as_percent_of_its_mean": 13}, "atoms_in_HSE06": {"orbital_that_takes_the_carrier": "By Löwdin's projections at x = 0.5 and one k-point, which can make like atoms differ, it has 62% on C1 (mostly p) and 16% on O1 (mostly p), and 1% on the half of the atoms that is furthest from the defect.", "bonds_and_near_distances_that_change_most_Å_from_+1_to_0": ["C1–O1 1.548 → 2.746", "Ga5–O1 2.226 → 1.943", "Ga4–O1 2.015 → 1.847", "Ga3–O1 1.991 → 1.846", "C1–Ge1 1.911 → 1.834", "Ga2–C1 2.007 → 1.933"], "columns": "atom | place at x = 0, in Å from the defect's middle | move to x = 1, in Å | moments at x = 0 and 1, in μB | Bader charges likewise", "nearest_atoms": ["C1 | 0.45 0.75 0.39 | 0.09 -0.01 -0.57 | 0.00 0.65 | -0.77 -1.27", "Ge1 | -0.45 -0.75 -0.39 | -0.01 -0.01 -0.10 | 0.00 0.08 | 2.23 2.23", "O1 | 0.11 0.74 1.90 | -0.18 0.02 0.60 | 0.00 0.05 | -1.19 -1.33", "O2 | -0.88 -0.74 -2.12 | -0.10 -0.06 -0.08 | 0.00 0.02 | -1.33 -1.33", "O3 | 0.45 -2.27 -0.22 | 0.00 -0.01 -0.02 | 0.00 0.00 | -1.33 -1.33", "O4 | -1.86 -0.82 0.73 | 0.05 0.00 -0.01 | 0.00 0.01 | -1.34 -1.34", "Ga1 | -0.47 2.28 -0.42 | -0.03 0.02 -0.06 | 0.00 0.05 | 1.80 1.80", "Ga2 | 2.44 0.77 0.11 | 0.02 -0.01 -0.03 | 0.00 0.04 | 1.89 1.89", "Ga3 | 0.97 -0.82 2.77 | -0.06 0.06 0.04 | 0.00 0.01 | 1.96 1.98", "Ga4 | 0.96 2.34 2.78 | -0.05 -0.05 0.04 | 0.00 0.01 | 1.96 1.98", "Ga5 | -2.10 0.80 2.15 | 0.11 0.01 0.07 | 0.00 0.00 | 2.02 2.04"]}, "curves_in_HSE06": {"columns": "x | Q in u½Å | the cell's energy in eV above its own minimum, of C_O–Ge_Ga(+1) | of C_O–Ge_Ga(0). Brackets mark a point that the curve leaves out, as one charge's electrons are changing their state there or before it, and a dash one that wasn't obtained.", "points": ["-0.33 | -1.38 | 2.685 | (4.178)", "-0.27 | -1.12 | 1.458 | (2.955)", "-0.20 | -0.81 | 0.615 | (2.115)", "-0.16 | -0.67 | 0.389 | (1.890)", "0.00 | 0.00 | 0.000 | (1.497)", "0.17 | 0.69 | 0.180 | (1.628)", "0.33 | 1.37 | 0.504 | 1.318", "0.50 | 2.06 | 0.826 | 0.714", "0.67 | 2.75 | 1.111 | 0.301", "0.83 | 3.43 | 1.365 | 0.072", "1.00 | 4.12 | 1.610 | 0.000", "1.23 | 5.07 | 1.981 | 0.127", "1.50 | 6.20 | 2.550 | 0.589", "1.78 | 7.35 | 3.346 | 1.405", "2.07 | 8.52 | 4.446 | 2.622"]}, "host_crystal": {"primitive_cell_Å": ["0.0000 3.0398 0.0000", "-1.3888 0.0000 5.6410", "6.1283 -1.5199 0.0022"], "supercell_matrix": [[-2, -2, -1], [-4, 1, 0], [1, -1, -2]], "nearest_image_Å": 12.6, "means_over_directions_in_r²SCAN": {"optical_permittivity": 3.78, "static_permittivity": 11.0, "mean_longitudinal_optical_phonon_meV": 80}, "masses_of_one_band_and_valley_in_HSE06": {"electron": {"density_of_states": 0.27, "harmonic_mean": 0.27}, "hole": {"density_of_states": 3.7, "harmonic_mean": 3.6}}}, "notes_on_the_results": {"notes_with_values_in_HSE06_unless_they_name_another_method": ["When the lowest C_O–Ge_Ga(+1) was given an electron, a carrier stayed spread over the cell as it relaxed.", "In HSE06, DD-r²SCAN and HISS the level stops moving along the line before it reaches the valence band. An excited state, which an extended curve may follow, or other motions could still take it there, so this doesn't show that holes are captured slowly.", "In HSE06, DD-r²SCAN, HISS and r²SCAN an atom moves by over 0.6 Å, so one straight vibration describes the change only roughly."]}, "run_times": ["HSE06 relaxation and search for lower electronic states in our DFT code, 4 runs (170 atoms): 21 to 31 s each on one H100.", "HSE06 in our DFT code: both charges' relaxations, the points of both curves, and the searches for lower electronic states (170 atoms): 209 s on one H100.", "HSE06 relaxation of the perfect supercell, and band edges in the primitive cell, in our DFT code (170 atoms): 19 s on one H200.", "HSE06 electron–phonon couplings with the band edges in our DFT code (170 atoms): 126 s on one H100.", "DD-r²SCAN in our DFT code: both charges' relaxations, the points of both curves, and the searches for lower electronic states (170 atoms): 314 s on one H100.", "DD-r²SCAN relaxation of the perfect supercell, and band edges in the primitive cell, in our DFT code (170 atoms): 17 s on one H200.", "HISS in our DFT code: both charges' relaxations, the points of both curves, and the searches for lower electronic states (170 atoms): 309 s on one H100.", "HISS relaxation of the perfect supercell, and band edges in the primitive cell, in our DFT code (170 atoms): 51 s on one H200.", "r²SCAN in our DFT code: both charges' relaxations, the points of both curves, and the searches for lower electronic states (170 atoms): 1,287 s on 32 vCPUs (Intel Xeon 6975P-C).", "r²SCAN relaxation of the perfect supercell, and band edges in the primitive cell, in our DFT code (170 atoms): 20 s on 32 vCPUs (AMD EPYC)."]}